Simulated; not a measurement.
{"formula": "C18H24N2O4Pd", "space_group": "P-1", "property": "spin–orbit splittings at the band edges", "method": {"name": "r²SCAN with spin–orbit coupling", "program": "dft", "known_error": "In our tests on 11 semiconductors with no atom heavier than tellurium, r²SCAN's split-off energies were typically 5% under the measured ones (in Carrier and Wei, arXiv:cond-mat/0403409), while its gaps are usually too narrow, and its spin splittings have had only one test against measurement (Sakano et al., arXiv:1205.3005)."}, "notes": ["The bands, and so the gap, were made self-consistent with spin–orbit coupling, with no atom moved.", "The crystal has an inversion, which with time reversal keeps every level twofold, so no band's spins are split.", "Coordinates of k are in the reciprocal axes of the conventional cell.", "The remaining notes are on the crystal's structure and ground state.", "In a crystal of molecules, the gap in r²SCAN+rVV10 was typically 35 to 45% narrower than by G₀W₀ in our tests."], "structure": {"cell": {"a": 8.266, "b": 8.211, "c": 8.378, "alpha": 90.2, "beta": 119.18, "gamma": 116.24}, "sites": [["N", "2i", 0.2658, 0.1273, 0.2713], ["H", "2i", -0.0009, 0.2538, 0.2485], ["H", "2i", 0.071, 0.9625, 0.6928], ["H", "2i", 0.0731, 0.2534, 0.4875], ["H", "2i", 0.13, 0.5815, 0.9274], ["H", "2i", 0.1665, 0.5416, 0.7407], ["H", "2i", 0.218, 0.7593, 0.4846], ["H", "2i", 0.2189, 0.6014, 0.2294], ["H", "2i", 0.3293, 0.8909, 0.1076], ["H", "2i", 0.3863, 0.6315, 0.9781], ["H", "2i", 0.3866, 0.0964, 0.0298], ["H", "2i", 0.434, 0.366, 0.6971], ["H", "2i", 0.3989, 0.9352, 0.7996], ["Pd", "1a", 0, 0, 0], ["C", "2i", 0.0528, 0.1873, 0.361], ["C", "2i", 0.1676, 0.3386, 0.8995], ["C", "2i", 0.2126, 0.5357, 0.886], ["C", "2i", 0.2606, 0.2072, 0.4088], ["C", "2i", 0.3625, 0.7641, 0.5113], ["C", "2i", 0.3641, 0.6784, 0.3698], ["C", "2i", 0.4453, 0.3056, 0.5903], ["C", "2i", 0.4428, 0.0426, 0.153], ["C", "2i", 0.4496, 0.1384, 0.309], ["O", "2i", 0.0521, 0.2608, 0.9697], ["O", "2i", 0.2419, 0.2652, 0.8468]], "relaxed_in": "r²SCAN+rVV10", "starting_structure": "a measured one from the Crystallography Open Database"}, "values": {"r²SCAN_gap_without_the_coupling_eV": 2.84, "r²SCAN_gap_with_the_coupling_eV": 2.81, "valence_top_at": "near k = (0.08, 0, −0.42)", "conduction_bottom_at": "near k = (−0.5, 0.42, 0.17)", "valence_spin_splitting_meV": 0, "valence_spin_splitting_coefficient_α_eV_Å": 0, "conduction_spin_splitting_meV": 0, "conduction_spin_splitting_coefficient_α_eV_Å": 0}, "ground_state": {"method": "r²SCAN+rVV10", "program": "dft", "energy_above_hull_meV_per_atom": 131, "magnetic_order": "none"}, "notes_on_the_results": {"notes": ["Without the coupling, neither edge is a threefold level that lies clear of the other bands, so no split-off energy is given.", "The remaining notes are on the crystal's structure and ground state.", "Its volume ends 7% smaller than in the measured structure from which it began. The calculation leaves out thermal and zero-point expansion."]}, "run_times": {"this_property": ["r²SCAN single point, 2 runs (49 atoms): 6 s (3×3×3 k-mesh) and 19 s (5×5×5 k-mesh) on 16 vCPUs (AMD EPYC).", "r²SCAN single point with band energies, 3 runs (49 atoms, 3×3×3 k-mesh): from 7 s (bands at 15 k-points) to 19 s (bands at 119 k-points) on 16 vCPUs (AMD EPYC), summing to 37 s.", "r²SCAN+SOC single point with band energies (49 atoms, 3×3×3 k-mesh, with a search for the band edges over many further k-points): 23 s on 16 vCPUs (AMD EPYC).", "Together these used 23 vCPU-minutes."]}}